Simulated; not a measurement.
{"formula": "AlNpF6", "space_group": "Fm-3m", "property": "orbital make-up of the electronic states", "method": {"name": "r²SCAN+U (U = 1 eV on Np), with Löwdin's projections of the states", "program": "dft", "known_error": "We haven't tested it with a U on an f shell, and without a U another choice of orbitals often changes a share by 10 to 60% of itself, and typically moves a centre by 0.1 eV, or by 0.3 for an early metal's d and 0.7 for a metal's p."}, "notes": ["The DFT code projects the states on free atoms' orbitals, made orthogonal by Löwdin's method, and our own script averages over energy, so counts and shares are approximate.", "A shell's centre is the mean energy of the middle 80% of its filled states, over all its element's atoms, and its marks are the means around their 10% and 90% points. Its count includes its share of the bonds, so a formally empty shell has one too.", "What a shell has below the lowest energy that is counted, as in the 2s bands of N, O and F, is left out, so its count can be short.", "Energies are from the valence-band top, and states are counted down to −12 eV. A shell may have gaps between its marks, so its centre is a mean and needn't be a level. Weight in a distant band can pull a mark far out, and the centre too.", "The U lowers the filled states of the shell that it acts on and raises the empty ones, so these figures depend on its size.", "In reality the 5f states of Np are much changed by spin–orbit coupling and by correlation, which are left out, so their figures are only a rough guide.", "The shares of the highest filled and the lowest empty state are means over any states that are degenerate with them. Those within 0.3 eV can differ, since a flatter band nearby can outweigh that state.", "The rest of the states lies in shells that aren't named, such as most elements' outer s, or in no orbital, as between the atoms. Most metals' empty p shells aren't projected on, so their neighbours' counts and shares take in part of that weight.", "The d shell of Np is wide enough to take in part of the neighbours' states, so its weight in the filled states can be too high.", "The remaining notes are on the crystal's structure and ground state.", "The ground state's moments on neptunium are the spins alone, without the orbital moments that spin–orbit coupling brings. The real moments on neptunium, and their order, may be quite different, or they may vanish.", "With spin–orbit coupling a gap in r²SCAN+U is usually too narrow, so it needn't be nearer the real one than the gap without.", "r²SCAN+U can choose the wrong magnetic order, or give one to a crystal that really has none."], "caution": "The crystal's structure or ground state is in some doubt; see the notes after the results.", "structure": {"cell": {"a": 8.251}, "sites": [["Al", "4a", 0, 0, 0], ["Np", "4b", 0.5, 0.5, 0.5], ["F", "24e", 0.219, 0, 0]], "relaxed_in": "r²SCAN+U (U = 1 eV on Np)", "starting_structure": "a calculated one from the Alexandria database"}, "values": {"filled_shells": {"Al 3p": {"electrons_per_atom": 0.5, "centre_eV": -7.44, "lower_mark_eV": -7.9, "upper_mark_eV": -6.1}, "Np 6d": {"electrons_per_atom": 0.8, "centre_eV": -6.52, "lower_mark_eV": -8.2, "upper_mark_eV": -5.3}, "Np 5f": {"electrons_per_atom": 4.2, "centre_eV": -0.26, "lower_mark_eV": -2.3, "upper_mark_eV": 0.0}, "F 2p": {"electrons_per_atom": 5.6, "centre_eV": -6.0, "lower_mark_eV": -7.8, "upper_mark_eV": -4.8}}, "shares_within_0.3_eV_of_the_valence_band_top_percent": {"Np 5f": 96, "F 2p": 4, "the rest": 1}, "shares_within_0.3_eV_of_the_conduction_band_bottom_percent": {"Np 5f": 97, "F 2p": 1, "the rest": 2}, "shares_of_the_highest_filled_state_percent": {"Np 5f": 94, "F 2p": 5, "the rest": 1}, "shares_of_the_lowest_empty_state_percent": {"Np 5f": 98, "F 2p": 1, "the rest": 1}, "other_spins_edge_below_the_valence_band_top_eV": 4.63, "other_spins_edge_above_the_conduction_band_bottom_eV": 0.3, "top_and_bottom_have_opposite_spins": false}, "ground_state": {"method": "r²SCAN+U", "program": "dft", "energy_above_hull_meV_per_atom": 113, "magnetic_order": "ferromagnetic", "kind_of_order_is_decided_in_this_method": false}, "notes_on_the_results": {"notes": ["The remaining notes are on the crystal's structure and ground state.", "The magnetic order is undecided, since the lowest states are too close to rank with confidence.", "An order of the f orbitals strains the crystal by up to 2.3% and shifts atoms by up to 0.03 Å, which is averaged out in the structure that is given.", "The electrons with a U may settle in several states, and this is the lowest that a search found in this cell. An order of f orbitals can distort a crystal far more here than it really does."]}, "run_times": {"this_property": ["r²SCAN+U single point with density of states (8 atoms, 6×6×6 k-mesh, 12×12×12 k-mesh for the density of states, spin-polarised): 17 s on 16 vCPUs (Intel Xeon)."]}}